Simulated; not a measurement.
{"material": "In(101) on Mo₂N(001) (anti-anatase structure)", "family": "metal films on conducting carbides and nitrides", "design": {"metal": "In(101)", "substrate": "Mo2N(001)"}, "interface": "In(101) on Mo₂N(001) (anti-anatase structure)", "metal_structure": "body-centred tetragonal", "model": "A clean film on a clean face, at 0 K. It is strained to a common cell with at least six of its atoms to a layer, and never to a smaller one or a multiple of that, even where the two lattices match, so it usually meets the face at many different sites. The work of adhesion is the work to part them, or twice the metal's surface energy if that is less. The contact angle follows from it by the Young–Dupré equation.", "method": "r²SCAN+rVV10 with PAW at 450 eV, in the DFT code. The learned potential PET-MAD searched for the face's reconstruction and the film's placing, and DFT relaxed the lowest that it found, with the ceramic's lower half held and the film's outer layers rigid. There is no dipole correction. Each material's crystal and surface energy, and an insulator's band edges, were calculated once beforehand, and aren't among this design's timed runs.", "check_against_measurements": {"summary": "The work of adhesion was compared with published wetting, mostly read at second hand (Samsonov 1980, Xiao 1996, Nicholas 1998, Frage 2002, and others). Nearly all is of liquid drops, whose works were divided by 0.78, the median ratio of the liquids' measured tensions to the calculated surface energies. Only six pairs on these crystals were scored, too few for a verdict. Changes between Ag, Cu, Co and Ni on TiN were 0.89 J/m² off, against 1.68 for predicting none. The one change of substrate was 2.7 J/m² off, against a single doubtful angle for Co on ZrN, so the least change is supported only for a change of metal. On TiN and TiC, Ag, Cu, Co and Sn came out 0.5 to 1.2 J/m² too high. Pairs that reacted in the laboratory or were disputed were left out, though some are allowed here, such as Co on TiC. The angle was not scored, and the height is unchecked. Those six are all on the rock salt structure. Two that were found later, Cu on Mo₂C and Ag on Ti₂SnC, were missed by 0.1 and 0.2 J/m². The second was calculated to wet fully, so its value is just twice silver's surface energy. The other structures are unchecked, as are films of Sb, Bi and compounds.", "properties": {"work of adhesion": {"bar": "missed, with an error in a change of 1.30 J/m² where at most 0.45 was allowed, on 4 independent changes where 8 were needed", "least_change_taken_as_resolved": "1.5 J/m²"}}}, "known_limit": "The work to part is the strained film's, while the metal's surface energy is the unstrained one. The contact angle, the cap on the work of adhesion and any interface energy therefore mix the two, and may be biased where the strain changes the film's area by over 5%, as it does in this cell. The size of that bias wasn't calculated.", "caution": "Some of these results are doubtful; see the notes after them.", "work_of_adhesion_J_per_m2": 1.03, "work_to_part_J_per_m2": 2.04, "work_to_part_before_sides_relax_J_per_m2": 2.48, "work_to_part_by_PET_MAD_J_per_m2": 1.69, "given_back_as_sides_relax_J_per_m2": {"film": 0.2, "ceramic": 0.23}, "contact_angle_degrees": 0, "metal_surface_energy_J_per_m2": 0.52, "ceramic_surface_energy_mean_of_both_faces_J_per_m2": 2.3, "first_layer_above_highest_ceramic_atom_angstrom": 2.1, "first_layer_to_nearest_ceramic_atom": {"In–Mo": {"least_angstrom": 2.93, "mean_angstrom": 3.11, "film_atoms": 9, "film_atoms_near_the_least": 7, "near_means_within_angstrom": 0.35}, "In–N": {"least_angstrom": 2.49, "mean_angstrom": 3.08, "film_atoms": 9, "film_atoms_near_the_least": 4, "near_means_within_angstrom": 0.35}}, "in_the_top_angstrom_of_a_cell_of_the_bare_face": "1 N and 2 Mo", "area_angstrom2": 90.2, "film_principal_strains": [0.0338, 0.0208], "angle_as_laid_between_film_shortest_in_plane_bond_and_face_shortest_repeat_degrees": 45.0, "k_mesh": [4, 2, 1], "crystals": ["Mo₂N is indexed in I41/amd, with a = 4.248 Å, c = 7.903 Å, as DFT relaxed it. It started from the Crystallography Open Database's entry 1541975, which PET-MAD relaxed first."], "structure_relaxed_by_PET_MAD": {"cell_angstrom": [[4.248, 4.248, 0.0], [-8.495, 12.743, 0.0], [0.0, 0.0, 31.525]], "elements": ["Mo", "Mo", "Mo", "Mo", "Mo", "N", "N", "N", "N", "N", "Mo", "Mo", "Mo", "Mo", "Mo", "Mo", "Mo", "Mo", "Mo", "Mo", "N", "N", "N", "N", "N", "Mo", "Mo", "Mo", "Mo", "Mo", "Mo", "Mo", "Mo", "Mo", "Mo", "N", "N", "N", "N", "N", "Mo", "Mo", "Mo", "Mo", "Mo", "Mo", "Mo", "Mo", "Mo", "Mo", "N", "N", "N", "N", "N", "Mo", "Mo", "Mo", "Mo", "Mo", "Mo", "Mo", "Mo", "Mo", "Mo", "N", "N", "N", "N", "N", "Mo", "Mo", "Mo", "Mo", "Mo", "Mo", "Mo", "Mo", "Mo", "Mo", "N", "N", "N", "N", "N", "Mo", "Mo", "Mo", "Mo", "Mo", "In", "In", "In", "In", "In", "In", "In", "In", "In", "In", "In", "In", "In", "In", "In", "In", "In", "In", "In", "In", "In", "In", "In", "In", "In", "In", "In", "In", "In", "In", "In", "In", "In", "In", "In", "In"], "positions_angstrom": [[-4.236, 8.496, 5.77], [-4.236, 12.744, 5.77], [-8.483, 12.744, 5.77], [0.012, 4.249, 5.77], [0.012, 8.496, 5.77], [-4.248, 10.618, 5.5], [-4.248, 14.866, 5.5], [-0.001, 2.123, 5.5], [-0.001, 6.371, 5.5], [-0.001, 10.618, 5.5], [-2.124, 10.621, 5.861], [-6.372, 10.621, 5.861], [2.124, 2.125, 5.861], [2.124, 6.373, 5.861], [-2.124, 6.373, 5.861], [-2.12, 8.494, 7.546], [-2.12, 12.741, 7.546], [-6.368, 12.741, 7.546], [2.127, 4.246, 7.546], [-2.12, 4.246, 7.546], [-4.248, 8.495, 7.765], [-4.248, 12.742, 7.765], [4.247, 4.247, 7.765], [-0.001, 4.247, 7.765], [-0.001, 8.495, 7.765], [-4.254, 10.619, 7.66], [-4.254, 14.867, 7.66], [-0.006, 2.124, 7.66], [-0.006, 6.371, 7.66], [-0.006, 10.619, 7.66], [-2.124, 10.619, 9.612], [-6.372, 10.619, 9.612], [2.124, 2.124, 9.612], [2.124, 6.372, 9.612], [-2.124, 6.372, 9.612], [-2.124, 8.496, 9.722], [-2.124, 12.743, 9.722], [-6.372, 12.743, 9.722], [2.124, 4.248, 9.722], [-2.124, 4.248, 9.722], [-4.248, 8.496, 9.832], [-4.248, 12.743, 9.832], [0.0, 0.0, 9.832], [-0.0, 4.248, 9.832], [-0.0, 8.496, 9.832], [-4.249, 10.617, 11.491], [-4.248, 14.87, 11.498], [0.001, 2.098, 11.501], [0.001, 6.403, 11.492], [-4.25, 6.338, 11.497], [-2.132, 10.62, 11.718], [-6.378, 10.622, 11.72], [2.118, 2.129, 11.722], [2.121, 6.374, 11.713], [-2.128, 6.371, 11.715], [-2.102, 8.509, 11.779], [-2.131, 12.759, 11.774], [-6.383, 12.762, 11.78], [2.146, 4.263, 11.779], [-2.159, 4.26, 11.776], [-4.253, 8.476, 13.697], [-4.251, 12.732, 13.686], [4.249, 4.242, 13.658], [-0.001, 4.265, 13.767], [-0.011, 8.494, 13.598], [-4.25, 10.599, 13.564], [-4.251, 14.85, 13.572], [0.0, 2.139, 13.586], [-0.006, 6.352, 13.564], [-4.254, 6.36, 13.57], [-2.124, 10.708, 13.849], [-6.374, 10.714, 13.852], [2.126, 2.21, 13.858], [2.123, 6.437, 13.842], [-2.133, 6.451, 13.847], [-2.115, 8.534, 15.635], [-2.124, 12.804, 15.637], [-6.378, 12.812, 15.641], [2.129, 4.323, 15.633], [-2.153, 4.283, 15.622], [-4.253, 8.629, 15.711], [-4.257, 12.871, 15.708], [-8.512, 12.879, 15.68], [-0.011, 4.338, 15.869], [-0.001, 8.573, 15.627], [-4.247, 10.76, 15.629], [-4.242, 14.999, 15.647], [-0.012, 2.276, 15.65], [-0.007, 6.406, 15.628], [0.001, 10.755, 15.642], [-2.087, 14.934, 17.732], [-2.151, 10.728, 17.718], [0.091, 12.758, 18.148], [-4.238, 17.128, 18.114], [-4.311, 12.931, 18.169], [-6.4, 19.184, 17.691], [-2.238, 19.352, 17.734], [-0.011, 8.548, 18.093], [-6.269, 23.287, 17.705], [-2.733, 11.157, 20.706], [-3.61, 7.704, 20.878], [-0.402, 8.755, 20.925], [-5.251, 13.609, 20.847], [-1.751, 14.448, 20.725], [-7.458, 16.049, 20.514], [-4.162, 16.777, 20.943], [-9.697, 18.226, 20.545], [-6.425, 19.25, 20.704], [-1.444, 12.454, 23.326], [-2.388, 9.15, 23.326], [0.916, 10.094, 23.326], [-3.804, 14.814, 23.326], [-4.748, 11.51, 23.326], [-6.164, 17.174, 23.326], [-7.108, 13.87, 23.326], [-8.524, 19.534, 23.326], [-9.468, 16.23, 23.326], [-3.47, 12.788, 26.025], [-4.414, 9.485, 26.025], [-1.11, 10.429, 26.025], [-5.83, 15.148, 26.025], [-2.526, 16.092, 26.025], [-8.19, 17.508, 26.025], [-4.886, 18.452, 26.025], [-2.054, 7.125, 26.025], [-7.246, 20.812, 26.025]]}, "structure_relaxed_by_DFT": {"cell_angstrom": [[4.248, 4.248, 0.0], [-8.495, 12.743, 0.0], [0.0, 0.0, 31.525]], "elements": ["Mo", "Mo", "Mo", "Mo", "Mo", "N", "N", "N", "N", "N", "Mo", "Mo", "Mo", "Mo", "Mo", "Mo", "Mo", "Mo", "Mo", "Mo", "N", "N", "N", "N", "N", "Mo", "Mo", "Mo", "Mo", "Mo", "Mo", "Mo", "Mo", "Mo", "Mo", "N", "N", "N", "N", "N", "Mo", "Mo", "Mo", "Mo", "Mo", "Mo", "Mo", "Mo", "Mo", "Mo", "N", "N", "N", "N", "N", "Mo", "Mo", "Mo", "Mo", "Mo", "Mo", "Mo", "Mo", "Mo", "Mo", "N", "N", "N", "N", "N", "Mo", "Mo", "Mo", "Mo", "Mo", "Mo", "Mo", "Mo", "Mo", "Mo", "N", "N", "N", "N", "N", "Mo", "Mo", "Mo", "Mo", "Mo", "In", "In", "In", "In", "In", "In", "In", "In", "In", "In", "In", "In", "In", "In", "In", "In", "In", "In", "In", "In", "In", "In", "In", "In", "In", "In", "In", "In", "In", "In", "In", "In", "In", "In", "In", "In"], "positions_angstrom": [[-4.236, 8.496, 5.77], [-4.236, 12.744, 5.77], [-8.483, 12.744, 5.77], [0.012, 4.249, 5.77], [0.012, 8.496, 5.77], [-4.248, 10.618, 5.5], [-4.248, 14.866, 5.5], [-0.001, 2.123, 5.5], [-0.001, 6.371, 5.5], [-0.001, 10.618, 5.5], [-2.124, 10.621, 5.861], [-6.372, 10.621, 5.861], [2.124, 2.125, 5.861], [2.124, 6.373, 5.861], [-2.124, 6.373, 5.861], [-2.12, 8.494, 7.546], [-2.12, 12.741, 7.546], [-6.368, 12.741, 7.546], [2.127, 4.246, 7.546], [-2.12, 4.246, 7.546], [-4.248, 8.495, 7.765], [-4.248, 12.742, 7.765], [4.247, 4.247, 7.765], [-0.001, 4.247, 7.765], [-0.001, 8.495, 7.765], [-4.254, 10.619, 7.66], [-4.254, 14.867, 7.66], [-0.006, 2.124, 7.66], [-0.006, 6.371, 7.66], [-0.006, 10.619, 7.66], [-2.124, 10.619, 9.612], [-6.372, 10.619, 9.612], [2.124, 2.124, 9.612], [2.124, 6.372, 9.612], [-2.124, 6.372, 9.612], [-2.124, 8.496, 9.722], [-2.124, 12.743, 9.722], [-6.372, 12.743, 9.722], [2.124, 4.248, 9.722], [-2.124, 4.248, 9.722], [-4.248, 8.496, 9.832], [-4.248, 12.743, 9.832], [0.0, 0.0, 9.832], [0.0, 4.248, 9.832], [0.0, 8.496, 9.832], [-4.25, 10.611, 11.496], [-4.25, 14.869, 11.49], [-0.002, 2.097, 11.504], [-0.0, 6.388, 11.503], [-4.249, 6.352, 11.484], [-2.127, 10.632, 11.723], [-6.375, 10.629, 11.724], [2.12, 2.135, 11.721], [2.123, 6.382, 11.718], [-2.126, 6.382, 11.721], [-2.11, 8.509, 11.789], [-2.126, 12.756, 11.786], [-6.388, 12.756, 11.79], [2.133, 4.258, 11.79], [-2.142, 4.261, 11.789], [-4.249, 8.484, 13.669], [-4.26, 12.748, 13.685], [4.249, 4.23, 13.623], [-0.002, 4.255, 13.746], [-0.006, 8.518, 13.603], [-4.25, 10.62, 13.571], [-4.251, 14.861, 13.559], [-0.002, 2.136, 13.592], [-0.006, 6.375, 13.591], [-4.251, 6.38, 13.551], [-2.126, 10.649, 13.844], [-6.376, 10.665, 13.844], [2.12, 2.146, 13.842], [2.121, 6.392, 13.834], [-2.132, 6.402, 13.841], [-2.107, 8.514, 15.615], [-2.133, 12.774, 15.614], [-6.398, 12.77, 15.614], [2.14, 4.285, 15.606], [-2.162, 4.252, 15.601], [-4.253, 8.533, 15.688], [-4.265, 12.767, 15.717], [-8.507, 12.783, 15.643], [-0.008, 4.26, 15.847], [-0.005, 8.49, 15.626], [-4.249, 10.658, 15.641], [-4.251, 14.87, 15.64], [-0.008, 2.225, 15.657], [-0.006, 6.295, 15.656], [-0.004, 10.668, 15.632], [-2.097, 14.865, 17.75], [-2.116, 10.665, 17.741], [0.084, 12.739, 18.197], [-4.191, 17.114, 18.13], [-4.263, 12.801, 18.296], [-6.372, 19.119, 17.716], [-2.19, 19.314, 17.788], [0.015, 8.414, 18.134], [-6.298, 23.223, 17.762], [-2.681, 11.165, 20.693], [-3.624, 7.798, 20.908], [-0.399, 8.848, 20.908], [-5.311, 13.798, 20.812], [-1.81, 14.581, 20.717], [-7.544, 16.111, 20.494], [-4.163, 16.854, 20.937], [-9.803, 18.282, 20.604], [-6.484, 19.226, 20.68], [-1.351, 12.545, 23.247], [-2.295, 9.241, 23.247], [1.009, 10.185, 23.247], [-3.711, 14.905, 23.247], [-4.655, 11.601, 23.247], [-6.071, 17.265, 23.247], [-7.015, 13.961, 23.247], [-8.431, 19.625, 23.247], [-9.375, 16.321, 23.247], [-3.377, 12.88, 25.946], [-4.32, 9.576, 25.946], [-1.017, 10.52, 25.946], [-5.736, 15.24, 25.946], [-2.433, 16.183, 25.946], [-8.096, 17.599, 25.946], [-4.792, 18.543, 25.946], [-1.961, 7.216, 25.946], [-7.152, 20.903, 25.946]]}, "work_of_adhesion_is_capped": "The calculated work to part is larger than the metal's own work of cohesion, so the work of adhesion is the latter. The work to part is the interface's, and a margin of under about 0.1 J/m² doesn't settle which would break first.", "notes_on_the_results": {"warnings": ["The first layer's atoms have moved sideways against one another by 0.8 Å in rms, so that layer has turned or rearranged under the rest of the film, and the results are for that structure. In PET-MAD this placing takes 1.69 J/m² to part, against a median of 1.63 for all 16."]}, "run_times": ["search of a film's placings with PET-MAD (126 atoms): 105 s on 16 vCPUs (AMD EPYC).", "r²SCAN+rVV10 relaxation of a slab, 5 runs (36 to 126 atoms): 85 to 1,274 s each on 16 vCPUs (AMD EPYC, Intel Xeon)."]}